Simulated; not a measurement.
{"material": "amorphous SiO₂/largely crystalline HfO₂ with an oxide layer of 75% Yb and 25% Ta", "family": "dipole layers between amorphous silica and largely crystalline hafnia", "design": {"dopant": "Yb", "codopant": "Ta", "share": 25}, "added_cations_1e14_per_cm2": {"Ta": 1.81, "Yb": 5.44}, "method": "Learned potentials made this structure. NEP89 quenched the two films, and PET-MAD relaxed them, and then, with every mass set to 25 u, melted the middle of the stack at 5000 K, held it at 3200 K for 4.5 ps, cooled it to 1400 K in 9 ps and then to 100 K, and relaxed it. r²SCAN in VASP at 420 eV (PAW, Γ point, dipole correction) then relaxed it for up to 12 steps, towards 0.12 eV/Å. Atoms tagged 0 stayed where the potentials put them, and those tagged 2 moved as one body. A threshold shift is the vacuum step of a blank, which is the same stack with a layer of HfO₂, less this stack's. The learned potential is poor for open 4f shells, so it melted Lu in place of Yb, and only the DFT relaxation tells the two apart. There Yb is trivalent, with its 4f electrons held in the core, so their levels are left out of the gap. Our DFT code has no PAW file of Eu, Gd or Yb with 4f in the core, so VASP calculated these cells. The undoped ones are our DFT code's.", "check_against_measurements": "This method missed its check: for six elements, differences between mean shifts were 0.32 V off, where 0.25 was allowed and predicting no change gives 0.44. That supports a large change's direction, and not its size. The other quantities are unchecked. No measured shift was compared for Yb.", "limits": "There is no silicon channel, gate metal or fixed charge, and the layer was put at the interface by hand. The potentials have no explicit long-range electrostatics. PET-MAD's energies favour large dipoles more than r²SCAN's do, so it probably exaggerates differences between layers. The slab's free faces can set its gap. The melt's height is fixed by an assumed volume for each oxide, which the added thickness mostly repeats.", "note": "This is one small glass. Its step scatters from glass to glass by 0.6 to 1.2 V, depending on the layer, so only the mean of many is a prediction. A state's shares are of its weight inside VASP's PAW spheres, and another division would give other shares.", "zero_of_the_shifts": "The blank only adds HfO₂ to HfO₂, which should shift nothing, yet its vacuum step lies 0.26 ± 0.05 V from that of the stack with no layer, for an unknown cause. So the zero of these shifts is unsure by about that much, and those from the blank were mostly more negative than the measured ones.", "threshold_shift_of_all_cells_V": {"mean": 0.003, "standard_error": 0.075, "cells": 128, "mean_from_the_stack_with_no_layer": 0.268}, "r2SCAN": {"vacuum_step_hafnia_less_silica_eV": -1.443, "slab_gap_eV": 3.739, "highest_filled_state_shares": {"O": 0.9, "Si": 0.0, "Hf": 0.02, "Yb": 0.08, "Ta": 0.01}, "lowest_empty_state_shares": {"O": 0.14, "Si": 0.0, "Hf": 0.85, "Yb": 0.0, "Ta": 0.0}, "threshold_shift_V": 0.896, "largest_force_left_eV_per_angstrom": 0.111, "dopants": {"Ta": {"effective_coordination_number": 4.31, "oxygen_bond_angstrom": 1.896, "share_of_its_oxygens_on_Si": 0.25, "share_of_its_oxygens_on_Hf": 0.38}, "Yb": {"effective_coordination_number": 5.58, "oxygen_bond_angstrom": 2.239, "share_of_its_oxygens_on_Si": 0.39, "share_of_its_oxygens_on_Hf": 0.71}}, "Si_O_Si_bridges": 41, "oxygens_on_one_Si": 14, "O_O_bonds": 0}, "structure_from_the_learned_potentials": {"cell_angstrom": [10.5, 10.5, 29.0], "elements": "O O Si Si O O O O O Si O O O Si Si Si O O Si O Si O O Si O Si O Si O O O O O O O Si Si O Si O Si Si Si O O O Si Si O Si O O O O Si O O Si O O O O O O Si O O O O O Si O Hf O O O O Hf Hf Hf O O O O O Hf O Hf O Hf O O O O Hf Hf O O Hf O O O Hf Hf Hf O O O O Hf O O Hf O O Hf Hf O O O O O O O O Hf O Hf O O O O Hf O O O Hf Hf O Hf O O Hf O Yb O Yb Yb O O O Yb Yb O O O O O O O Yb O O Ta O Ta", "tags": "0101110001010011111010110011101101100000001000010100000110111011010100112212122211112121211122221212111212221122211211221221111211121221222112121111111111111111111111", "positions_angstrom": [[4.548, 9.423, 6.088], [9.93, 3.604, 9.068], [1.286, 8.733, 8.697], [0.662, 2.667, 9.544], [7.525, 7.147, 14.638], [3.132, 0.815, 10.249], [8.358, 1.677, 8.258], [8.595, 7.397, 7.551], [8.01, 4.345, 7.363], [4.605, 7.225, 9.875], [7.079, 8.586, 5.598], [0.375, 2.264, 11.108], [4.397, 6.359, 8.475], [4.321, 5.8, 6.978], [7.693, 7.452, 10.578], [8.236, 0.398, 14.677], [3.428, 6.402, 15.203], [6.812, 2.834, 11.751], [6.803, 2.85, 13.366], [0.946, 1.65, 8.24], [9.37, 7.361, 8.969], [2.76, 8.645, 8.009], [6.271, 1.176, 9.652], [4.634, 10.229, 13.121], [8.089, 6.135, 5.372], [7.242, 4.876, 6.019], [0.842, 6.07, 17.424], [3.39, 2.293, 9.636], [8.825, 6.862, 18.28], [6.336, 0.711, 5.116], [8.641, 8.597, 9.836], [3.762, 6.692, 11.128], [6.229, 2.314, 7.155], [7.729, 4.026, 14.001], [5.423, 8.747, 13.374], [0.662, 1.818, 6.629], [0.393, 9.435, 6.022], [3.767, 2.085, 8.09], [6.037, 2.273, 5.558], [2.039, 2.406, 6.053], [8.977, 3.139, 7.827], [6.831, 1.205, 8.156], [3.136, 9.748, 10.611], [0.237, 0.528, 5.723], [6.647, 10.227, 7.535], [4.456, 2.57, 5.417], [3.451, 2.866, 6.672], [10.353, 7.277, 17.763], [1.895, 8.942, 5.58], [6.577, 7.512, 13.395], [9.952, 2.892, 6.544], [6.951, 3.549, 5.046], [3.434, 4.455, 6.955], [9.718, 8.455, 5.429], [8.378, 7.651, 5.964], [4.568, 2.879, 10.562], [2.147, 3.325, 9.733], [3.227, 8.516, 6.435], [7.583, 7.726, 12.155], [8.799, 9.984, 17.782], [4.309, 8.874, 9.917], [3.613, 6.975, 6.108], [5.354, 0.661, 12.004], [6.22, 7.19, 10.031], [6.135, 9.835, 6.038], [8.694, 6.251, 9.992], [0.512, 7.299, 8.874], [7.501, 2.119, 18.408], [0.296, 9.447, 7.635], [5.799, 5.492, 6.412], [5.759, 1.87, 10.999], [1.626, 9.284, 10.177], [1.521, 0.2, 22.424], [5.356, 8.954, 21.945], [7.089, 7.406, 20.341], [0.152, 0.203, 23.897], [8.647, 1.368, 15.965], [9.358, 1.949, 23.524], [1.52, 7.2, 22.423], [9.358, 8.948, 23.527], [2.045, 6.986, 20.364], [1.54, 7.805, 14.024], [1.708, 0.033, 20.339], [7.114, 10.439, 20.287], [5.401, 7.203, 23.903], [5.652, 9.06, 19.778], [8.212, 0.199, 23.952], [3.586, 5.644, 20.204], [2.632, 1.95, 22.14], [7.774, 5.585, 19.687], [7.024, 3.72, 20.408], [9.391, 4.218, 19.525], [0.153, 7.202, 23.898], [8.212, 3.7, 23.951], [4.105, 8.948, 23.528], [6.769, 7.2, 22.429], [5.468, 1.72, 16.745], [0.105, 5.455, 21.94], [0.406, 9.098, 14.953], [7.88, 1.95, 22.141], [3.225, 5.279, 18.342], [2.922, 8.269, 17.555], [5.842, 3.422, 17.981], [1.52, 3.7, 22.423], [2.468, 8.769, 19.413], [8.212, 7.199, 23.954], [5.401, 0.202, 23.902], [7.881, 5.451, 22.14], [9.431, 10.053, 14.022], [2.904, 1.718, 19.83], [7.883, 8.949, 22.141], [5.401, 3.702, 23.903], [4.104, 5.449, 23.529], [9.974, 7.963, 16.286], [6.244, 9.206, 17.878], [4.105, 1.948, 23.53], [6.952, 0.498, 17.252], [4.051, 10.244, 19.565], [0.106, 8.954, 21.94], [5.354, 5.454, 21.946], [4.354, 7.461, 19.627], [0.152, 3.701, 23.896], [2.96, 3.7, 23.951], [0.94, 0.02, 16.164], [2.126, 3.808, 16.021], [8.64, 2.5, 20.031], [5.879, 6.764, 16.469], [6.77, 0.199, 22.43], [4.263, 0.435, 14.462], [1.686, 1.815, 18.272], [2.175, 3.719, 20.285], [2.96, 0.199, 23.952], [3.991, 6.654, 17.064], [0.105, 1.954, 21.938], [2.634, 8.95, 22.137], [0.374, 8.432, 18.818], [9.357, 5.45, 23.525], [6.769, 3.7, 22.429], [5.354, 1.955, 21.945], [6.145, 5.143, 15.131], [9.812, 5.237, 15.362], [2.959, 7.199, 23.95], [10.337, 1.006, 17.475], [2.633, 5.45, 22.139], [7.639, 7.99, 16.586], [7.39, 1.378, 13.732], [3.794, 2.43, 15.264], [1.381, 4.025, 18.041], [6.093, 5.327, 18.751], [7.462, 4.199, 16.504], [2.385, 2.169, 13.498], [9.16, 9.477, 19.9], [1.411, 5.596, 15.103], [10.09, 2.733, 14.104], [3.329, 9.548, 12.26], [7.219, 9.898, 15.474], [4.838, 4.313, 16.407], [10.1, 3.012, 17.114], [1.395, 4.775, 13.079], [5.538, 6.244, 13.41], [3.503, 7.282, 13.11], [5.389, 3.303, 14.044], [4.451, 2.748, 19.165], [0.945, 3.005, 12.841], [9.822, 0.957, 19.502], [9.079, 3.634, 15.577]]}, "structure_after_r2SCAN": {"cell_angstrom": [10.5, 10.5, 29.0], "elements": "O O Si Si O O O O O Si O O O Si Si Si O O Si O Si O O Si O Si O Si O O O O O O O Si Si O Si O Si Si Si O O O Si Si O Si O O O O Si O O Si O O O O O O Si O O O O O Si O Hf O O O O Hf Hf Hf O O O O O Hf O Hf O Hf O O O O Hf Hf O O Hf O O O Hf Hf Hf O O O O Hf O O Hf O O Hf Hf O O O O O O O O Hf O Hf O O O O Hf O O O Hf Hf O Hf O O Hf O Yb O Yb Yb O O O Yb Yb O O O O O O O Yb O O Ta O Ta", "tags": "0101110001010011111010110011101101100000001000010100000110111011010100112212122211112121211122221212111212221122211211221221111211121221222112121111111111111111111111", "positions_angstrom": [[4.548, 9.423, 6.088], [9.944, 3.587, 9.07], [1.286, 8.733, 8.697], [0.667, 2.636, 9.555], [7.683, 6.991, 14.594], [3.17, 0.754, 10.241], [8.358, 1.677, 8.258], [8.595, 7.397, 7.551], [8.01, 4.345, 7.363], [4.635, 7.186, 9.872], [7.079, 8.586, 5.598], [0.396, 2.144, 11.088], [4.397, 6.359, 8.475], [4.321, 5.8, 6.978], [7.727, 7.387, 10.564], [8.413, 0.219, 14.607], [3.592, 6.197, 15.154], [6.928, 2.702, 11.704], [6.991, 2.689, 13.315], [0.946, 1.65, 8.24], [9.38, 7.331, 8.959], [2.76, 8.645, 8.009], [6.247, 1.123, 9.633], [4.717, 10.092, 13.111], [8.089, 6.135, 5.372], [7.242, 4.876, 6.019], [1.046, 5.871, 17.356], [3.417, 2.248, 9.655], [9.036, 6.673, 18.222], [6.336, 0.711, 5.116], [8.655, 8.553, 9.838], [3.802, 6.631, 11.116], [6.229, 2.314, 7.155], [7.918, 3.861, 13.955], [5.517, 8.606, 13.34], [0.662, 1.818, 6.629], [0.393, 9.435, 6.022], [3.767, 2.085, 8.09], [6.037, 2.273, 5.558], [2.039, 2.406, 6.053], [8.977, 3.139, 7.827], [6.831, 1.205, 8.156], [3.165, 9.689, 10.616], [0.237, 0.528, 5.723], [6.647, 10.227, 7.535], [4.456, 2.57, 5.417], [3.451, 2.866, 6.672], [10.559, 7.085, 17.686], [1.895, 8.942, 5.58], [6.695, 7.381, 13.387], [9.952, 2.892, 6.544], [6.951, 3.549, 5.046], [3.434, 4.455, 6.955], [9.718, 8.455, 5.429], [8.378, 7.651, 5.964], [4.594, 2.807, 10.61], [2.164, 3.275, 9.776], [3.227, 8.516, 6.435], [7.676, 7.628, 12.142], [8.991, 9.778, 17.717], [4.334, 8.827, 9.901], [3.613, 6.975, 6.108], [5.419, 0.567, 12.017], [6.243, 7.14, 10.049], [6.135, 9.835, 6.038], [8.712, 6.194, 9.952], [0.512, 7.299, 8.874], [7.682, 1.911, 18.339], [0.296, 9.447, 7.635], [5.799, 5.492, 6.412], [5.793, 1.787, 11.01], [1.643, 9.247, 10.191], [1.785, -0.013, 22.348], [5.619, 8.741, 21.868], [7.335, 7.19, 20.273], [0.416, -0.009, 23.82], [8.827, 1.168, 15.912], [9.622, 1.737, 23.448], [1.784, 6.987, 22.346], [9.622, 8.735, 23.45], [2.263, 6.774, 20.296], [1.692, 7.593, 14.007], [1.94, -0.177, 20.273], [7.336, 10.219, 20.235], [5.665, 6.99, 23.827], [5.866, 8.851, 19.717], [8.476, -0.013, 23.876], [3.815, 5.451, 20.138], [2.896, 1.737, 22.064], [7.986, 5.374, 19.604], [7.258, 3.515, 20.35], [9.592, 4.0, 19.442], [0.417, 6.99, 23.821], [8.476, 3.488, 23.875], [4.369, 8.736, 23.452], [7.033, 6.987, 22.353], [5.711, 1.553, 16.629], [0.369, 5.243, 21.863], [0.561, 8.91, 14.878], [8.144, 1.737, 22.064], [3.42, 5.068, 18.305], [3.179, 8.03, 17.53], [6.038, 3.216, 17.889], [1.784, 3.487, 22.347], [2.706, 8.548, 19.358], [8.476, 6.986, 23.877], [5.665, -0.011, 23.825], [8.145, 5.238, 22.064], [9.612, 9.882, 13.946], [3.102, 1.502, 19.75], [8.147, 8.736, 22.064], [5.665, 3.489, 23.827], [4.368, 5.236, 23.453], [10.163, 7.77, 16.215], [6.458, 9.016, 17.826], [4.369, 1.736, 23.454], [7.146, 0.304, 17.181], [4.277, 10.022, 19.509], [0.37, 8.741, 21.864], [5.618, 5.242, 21.869], [4.588, 7.255, 19.623], [0.416, 3.488, 23.819], [3.224, 3.488, 23.875], [1.105, -0.211, 16.112], [2.307, 3.637, 15.973], [8.833, 2.284, 19.941], [6.071, 6.564, 16.425], [7.034, -0.014, 22.353], [4.358, 0.252, 14.482], [1.874, 1.604, 18.207], [2.404, 3.493, 20.224], [3.224, -0.013, 23.875], [4.194, 6.398, 16.993], [0.369, 1.742, 21.862], [2.898, 8.737, 22.06], [0.603, 8.236, 18.738], [9.621, 5.237, 23.449], [7.033, 3.488, 22.353], [5.618, 1.742, 21.869], [6.331, 4.961, 15.075], [9.983, 5.036, 15.349], [3.223, 6.987, 23.874], [10.542, 0.797, 17.421], [2.896, 5.237, 22.062], [7.829, 7.813, 16.543], [7.574, 1.212, 13.666], [3.977, 2.278, 15.214], [1.579, 3.822, 17.997], [6.286, 5.102, 18.71], [7.626, 4.007, 16.454], [2.572, 2.012, 13.416], [9.377, 9.254, 19.816], [1.565, 5.419, 15.055], [10.27, 2.523, 14.087], [3.396, 9.446, 12.257], [7.406, 9.707, 15.407], [5.018, 4.151, 16.354], [10.296, 2.79, 17.077], [1.52, 4.611, 13.044], [5.676, 6.1, 13.392], [3.639, 7.134, 13.108], [5.579, 3.132, 14.007], [4.645, 2.482, 19.032], [1.095, 2.839, 12.8], [10.012, 0.748, 19.438], [9.258, 3.422, 15.553]]}, "run_times": ["melt and quench of 2 cells with the learned potential PET-MAD, 64 runs (166 atoms): 2,061 to 5,567 s each on 4 vCPUs (AMD EPYC, Intel Xeon).", "r²SCAN relaxation in VASP, 128 runs (166 atoms): 935 to 7,889 s each on 16 vCPUs (AMD EPYC, Intel Xeon).", "HSE06 single point in VASP, 4 runs (166 atoms): 1,552 to 1,945 s each on 16 vCPUs (AMD EPYC)."]}